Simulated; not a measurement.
{"formula": "LiCu3TiS4", "space_group": "P-43m", "property": "relaxed structure and ground state", "method": {"name": "r²SCAN+D4", "program": "dft", "in_general": "The crystal is relaxed with density functional theory in a plane-wave PAW code, using r²SCAN+D4, with spin. That is r²SCAN, a meta-GGA functional, with the D4 correction for dispersion forces. DFT starts from a learned potential's guess (PET-MAD or PET-OMat) where that lies near the starting structure, and from the starting structure too where the guess goes far. A few collinear magnetic orders are tried wherever a moment survives, and the relaxation keeps the starting symmetry unless such an order lowers it. All this is at 0 K, for perfectly ordered crystals, without zero-point energy, spin–orbit coupling or a Hubbard U. D4 adds an attraction between pairs of atoms, whose strength goes by their elements, their numbers of neighbours and their estimated charges, and a term for triples. For many elements the pairs' strength can change abruptly with the number of neighbours, which put steps of up to 40 meV per atom in the energies of their measured crystals as we scaled the cells. Such steps turned up with Be, Na, Mg, K, Ca, Cr, Mn, Fe, Co, Ni, Rb, Sr, Tc, Ru, Pd, In, Sn, Cs, Ba, Eu, Re, Os, Tl and Pb, though seldom with some of them. Smaller ones, of up to about 7 meV per atom, also turned up with some of the other elements, most often Mo and W."}, "structure": {"cell": {"a": 5.446}, "sites": [["Li", "1a", 0, 0, 0], ["Cu", "3c", 0, 0.5, 0.5], ["Ti", "1b", 0.5, 0.5, 0.5], ["S", "4e", 0.2592, 0.2592, 0.2592]], "relaxed_in": "r²SCAN+D4", "starting_structure": "a calculated one, made by putting other elements into a structure from the Materials Project or the Crystallography Open Database and relaxing it with the learned potential PET-OMat", "before_relaxation": {"space_group": "P-43m", "cell": {"a": 5.496}, "sites": [["Li", "1a", 0, 0, 0], ["Cu", "3c", 0, 0.5, 0.5], ["Ti", "1b", 0.5, 0.5, 0.5], ["S", "4e", 0.2599, 0.2599, 0.2599]]}}, "values": {"volume_Å3_per_atom": 17.94, "density_g_per_cm3": 3.84, "formation_energy_eV_per_atom": -0.961, "band_gap_eV": 1.73, "least_direct_gap_eV": 2.13, "magnetic_order": "none"}, "notes_on_the_results": {"notes": ["Relaxed LiCu₃TiS₄: space group P-43m, 9 atoms in the primitive cell, 17.94 Å³ per atom, 3.84 g/cm³", "Neighbours: Li has 4 S at 2.45 Å [LiS₄ tetrahedron]. Cu has 4 S at 2.33 Å and 2 Ti at 2.72 Å [CuS₄ tetrahedron, angles 105 to 112°]. Ti has 4 S at 2.27 Å and 6 Cu at 2.72 Å [TiS₄ tetrahedron]. S has 1 Ti at 2.27 Å, 3 Cu at 2.33 Å and 1 Li at 2.45 Å. The shortest Li–Cu distance is 3.85 Å and Cu–Cu 3.85 Å.", "Formation energy: −0.961 eV per atom, from bcc Li (space group Im-3m), fcc Cu (space group Fm-3m), ω-Ti (space group P6/mmm; r²SCAN+D4 puts this form 18 meV per atom lower than hcp Ti) and orthorhombic S₈ (space group Fddd).", "Magnetism: no moments survive from a start with parallel spins.", "Band gap (r²SCAN+D4): 1.73 eV, indirect, from R to X. The least direct gap is 2.13 eV, at a point near k = (0.5, 0.5, 0.29). Here k is in the reciprocal axes of the conventional cell."]}, "run_times": {"this_calculation": ["The learned potential PET-MAD, first guess at the structure, which DFT may not use (9 atoms): 12 s on 4 vCPUs (AMD EPYC).", "r²SCAN+D4 single point, 2 runs (9 atoms): 16 s (54 k-points, spin-polarised) and 16 s (256 k-points) on 4 vCPUs (AMD EPYC).", "r²SCAN+D4 relaxation (9 atoms, 54 k-points, 5 steps): 15 s on 4 vCPUs (Intel Xeon).", "r²SCAN+D4 single point with band energies, 3 runs (9 atoms, 54 k-points): from 13 s (bands at 28 k-points) to 22 s (bands at 36 k-points) on 4 vCPUs, summing to 55 s.", "Together these used 7.6 vCPU-minutes."]}}